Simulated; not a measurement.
{"formula": "SrNi2Cu4", "space_group": "I4/mmm", "property": "Bader charges", "method": {"name": "r²SCAN, with Bader's analysis of the density", "program": "our DFT code", "known_error": "In our tests on over 100 crystals, our DFT code's and VASP's mean charges of an element differed by 0.01 e in the median, and by about 0.3 e at most, in perchlorates, where our DFT code's match a calculation with all the electrons."}, "notes": ["A Bader charge is not an oxidation state: in a salt it's usually smaller, and in an alloy it also counts how the atoms share the space.", "Our own script averages the atoms' charges, and gives any maximum of the density on a bond between two like atoms of a non-metal or metalloid to those atoms.", "Electrons between the atoms, as in an electride, count as an atom's unless the density has a maximum there."], "values": {"mean_charges_e": {"Sr": 1.27, "Ni": -0.21, "Cu": -0.21}, "mean_basin_volumes_Å3": {"Sr": 15.3, "Ni": 13.7, "Cu": 13.9}}, "structure": {"cell": {"a": 6.329, "c": 4.901}, "sites": [["Sr", "2a", 0, 0, 0], ["Ni", "4d", 0, 0.5, 0.25], ["Cu", "8h", 0.3061, 0.3061, 0]], "relaxed_in": "r²SCAN", "starting_structure": "a calculated one from the Alexandria database"}, "ground_state": {"method": "r²SCAN", "program": "our DFT code", "energy_above_hull_meV_per_atom": 128, "magnetic_order": "none"}, "run_times": {"this_property": ["Our DFT code, r²SCAN single point with Bader charges (7 atoms, 864 k-points): 52 s on 4 vCPUs (Intel Xeon)."]}}